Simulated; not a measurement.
{"subject": "A step of wet etching: the Si–O bond of Si(OH)₃–OGa(OH)₂(H₂O), attacked in water by HF₂⁻, with 3 further water molecules", "context": "The cluster is a free molecule that stands for one site of a silicate of Ga, with no lattice to hold it. A metal starts with at most four neighbours here, fewer than it has in many solids, and so may react far more easily than its film. Its levels include its uptake of water, which is taken to be fast, so they aren't like for like with a nonmetal's. It can take up only the case's own few waters, which it shares with any second metal, so it may still have too few. The etchant is met in buffered and dilute HF. Clusters and etchants are crossed systematically, so this needn't be a workable etch, and one step's rate isn't a film's etch rate.", "cluster_smiles": "[OH][Ga]([OH])(<-[OH2])[O:2][Si:1](O)(O)O", "etchant_smiles": "[F-:3].F", "numbered_atoms": "1 is the centre, 2 leaves it, and 3 or an atom like it attacks. Protons on N, O, S and halogens are free to move, so the names are of the starting forms.", "total_charge": -1, "method": {"search": "A learned potential (OrbMol-v2), with a correction for the solvent that we fitted to DFT, searched at random for the complexes, intermediates and saddles, with protons passing directly or by way of the other molecules. It kept only paths on which the named etchant breaks the named bond, though a water may bind the centre too, and which leave the cluster's other bonds whole. So an attack by another of the molecules, on another bond or on a capping group may be faster. It also left out structures with a further bridge to a metal, which can be much lower. Most of that search ran on a quicker network that we taught to copy the potential, which then refined the lowest. A second search tried more of the waters on each metal, and other ways of sharing them and their protons, at the minima and saddles of the likelier paths, and a third did so again at those that then seemed to decide the barrier. DFT converged those that seemed clearly lower, and ωB97M-V chose among them. B3LYP-D4 binds each of a metal's ligands about 10 kJ/mol more weakly than ωB97M-V. That, and its liking for H₃O⁺, were then allowed for in choosing those forms, the paths and the side wells. All structures are closed shells, so no path by way of radicals, or of the solid's own electrons and holes, was searched.", "structures_and_vibrations": "B3LYP-D4 in PySCF, in a C-PCM continuum of water with SMD's radii (but at least 2 Å for metals), then converged the lowest candidates, followed each saddle downhill to both its ends by relaxations in short steps, and gave the vibrations, by differences of its forces. Its basis is def2-SVP on H to F, and def2-TZVP on heavier atoms without the main groups' f functions, with diffuse functions on N, chalcogens and halogens. Every structure, vibration and energy here is from DFT or beyond. ", "energies": "Final energies are single points by PySCF, in the def2-TZVPD basis with density fitting, in SMD's continuum of water at 25 °C, with SMD18's radii for Br and I and at least 2 Å for each metal. Elements past Kr have def2's scalar-relativistic core potentials, and there is no other relativity, no spin–orbit coupling and no counterpoise correction. The second continuum is C-PCM, with 1.2 times the van der Waals radii (1.32 Å for H, and at least 2.4 Å for metals) and no surface tensions. The values in a vacuum are on the same structures. There most ions with two or more negative charges don't bind their last electrons, which only the basis holds in. CCSD(T) is a composite estimate of its basis limit in a vacuum, with ωB97M-V's solvation energy added: Hartree–Fock in quadruple zeta, MP2's correlation extrapolated from triple and quadruple zeta (both by PySCF), and Psi4's DLPNO-CCSD(T) less its local MP2 in triple zeta, with its normal cut-offs, but for a tight one on pairs and looser ones on triples. The bases are jun-cc-pV(n+d)Z for H, B to F and Al to Cl, cc-pwCVnZ for the d block, and aug-cc-pwCVnZ less its highest diffuse shell for the heavier p block, with core potentials from Cu on. The d block's outer cores and the heavier p block's d shells are correlated, and other cores are frozen. On 14 small reactions of ours, the local approximation was 0.014 eV (0.6% of their mean size) from canonical CCSD(T) on average, and at most 0.04 eV (3%), and bound every complex a little too weakly.", "charges_and_bond_orders": "Charges, Wiberg's bond orders (both in intrinsic atomic orbitals) and frontier levels are ωB97M-V's in SMD. Atoms are numbered by their lines in that point's own structure, and angles are in degrees.", "free_energies": "A free energy adds to each method's energy the zero-point and thermal terms of a rigid rotor and harmonic oscillator, with Grimme's free-rotor entropy for soft modes, at 1 mol/L. Each state is the lowest arrangement that was found for it, with no symmetry number or entropy of conformers, so values are for one bond. Changes of conformer and of hydrogen bonds, the moves of protons away from an intermediate's centre or within the reactants' and products' complexes, and a metal's uptake of water are all taken to be fast.", "barriers_and_rates": "The barrier is the largest rise in free energy along the path, from the separate reactants, their complex, or any intermediate that is reached before that rise's top. B3LYP-D4, with estimated thermal terms, judges which minima off the path are so reached. But where such a minimum seemed deep enough to raise the barrier, and its way in lay within about 30 kJ/mol of that top, ωB97M-V at 25 °C settles it for all methods. Every method's barrier is along the path that is lowest by ωB97M-V, which needn't be its own lowest. Rates are Eyring's, with no tunnelling or recrossing. The continuum is that of pure water at 25 °C at every temperature, which is a rough stand-in for a hot or concentrated bath, and its own entropy is counted in the energy. Bringing molecules together costs a gas's entropy here, so a barrier from the separate reactants probably grows too fast with temperature, by roughly 15 kJ/mol in 100 K, and these rates give no reliable activation energy."}, "known_errors": "These calculations missed their check against measurements, in every method. On 31 measured rates of molecules in water, ωB97M-V's barriers are 13 kJ/mol (17%) off on average, which is over a hundredfold in rate. It orders 49 of 53 clearly different pairs of molecules' rates rightly, but its differences are about as far off as the measured ones are large. Against 19 etch rates of Si, Ge and their compounds, each taken as one site's barrier, it's 27 kJ/mol (30%) off, and orders only 16 of 21 clear pairs rightly, so it doesn't predict selectivities. Its 22 activation energies are 30 kJ/mol (51%) too low on average. No molecule tested an oxidation, fluoride's attack on Si, or any bond of Si or Ge but Si–O, and nothing tested HfO₂, ZrO₂, a low-k film or any III–V compound but AlN. For Si–O bonds, ωB97M-V's barriers are 13 kJ/mol (19%) too high on average for four methylsiloxanes with H₃O⁺ and OH⁻, but 30 (30%) too low against six etch rates of silica. In our own tests, three new searches in place of the one, with an earlier and less thorough way of following them up, moved 102 barriers by 4 kJ/mol (6%) on average, 13 of them by over 10, and by at most 26. Converging and vibrating the structures again in a triple-zeta basis on every atom moved 21 smaller cases' barriers by 1.2 kJ/mol (1.4%) on average, and by at most 4. The forces leave out the grid's response. Adding it, on a finer grid, moved 34 structures' free energies by 0.3 kJ/mol on average (0.4% of a typical barrier), and by at most 3.", "separate_reactants": {"about": "The zero of every level is the cluster alone at 1 mol/L, and the etchant together with its waters at 1 mol/L, each in the continuum. Its metal has taken up no more water there, so the other levels include any that it then binds. The etchant's waters are arranged as in a further search, for forms with fewer hydrogen bonds, whose softer vibrations lower the free energy. ", "cluster": {"centre": "Si2", "centre's_charge": 1.95, "centre's_neighbours": [{"atoms": "Si2–O5", "group": "O(Ga), which leaves", "length_ang": 1.601, "bond_order": 0.82, "charge": -1.03, "hydrogen_bonds_accepted": 0}, {"atoms": "Si2–O1", "group": "OH", "length_ang": 1.638, "bond_order": 0.75, "charge": -0.91, "hydrogen_bonds_accepted": 0, "angle_from_the_leaving_atom": 114}, {"atoms": "Si2–O3", "group": "OH", "length_ang": 1.638, "bond_order": 0.75, "charge": -0.91, "hydrogen_bonds_accepted": 0, "angle_from_the_leaving_atom": 115}, {"atoms": "Si2–O4", "group": "OH", "length_ang": 1.662, "bond_order": 0.68, "charge": -0.89, "hydrogen_bonds_accepted": 1, "angle_from_the_leaving_atom": 105}], "highest_filled_eV": -11.0, "lowest_empty_eV": 0.36}, "etchant_with_its_waters": {"molecules": "HF₂⁻ + 3 H₂O", "highest_filled_eV": -11.33, "imaginary_modes_counted_as_real_per_cm": ["52i"]}}, "mechanism": "associative: the centre takes a new group, and the bond breaks afterwards", "lowest_path_found": [{"point": "the reactants' complex", "molecules": "GaSiH₁₀O₈⁺ + 2 F⁻ + 2 H₂O", "free_energy_at_25_C_kJ_per_mol": {"ωB97M-V": -5.3, "PBE0-D3(BJ)": -7.7, "r²SCAN-D4": -26.1, "LC-ωPBE-D3(BJ)": 1.7, "ωB97M-V in C-PCM": -10.0}, "energy_without_thermal_terms_by_ωB97M-V_kJ_per_mol": -111.5, "centre": "Si6", "centre's_charge": 1.91, "centre's_neighbours": [{"atoms": "Si6–O5", "group": "O(Ga), which leaves", "length_ang": 1.607, "bond_order": 0.81, "charge": -1.03, "hydrogen_bonds_accepted": 0}, {"atoms": "Si6–O7", "group": "OH", "length_ang": 1.649, "bond_order": 0.73, "charge": -0.92, "hydrogen_bonds_accepted": 0, "angle_from_the_leaving_atom": 107}, {"atoms": "Si6–O8", "group": "OH", "length_ang": 1.651, "bond_order": 0.71, "charge": -0.94, "hydrogen_bonds_accepted": 1, "angle_from_the_leaving_atom": 111}, {"atoms": "Si6–O9", "group": "OH", "length_ang": 1.638, "bond_order": 0.75, "charge": -0.96, "hydrogen_bonds_accepted": 0, "angle_from_the_leaving_atom": 113}]}, {"point": "saddle 1", "what": "Between the two ends of its descents, Si6–F10 forms.", "unstable_mode_per_cm": "162i", "that_mode_mostly_changes": ["Si6–F10"], "free_energy_at_25_C_kJ_per_mol": {"ωB97M-V": 32.1, "PBE0-D3(BJ)": 33.7, "r²SCAN-D4": 17.9, "LC-ωPBE-D3(BJ)": 40.4, "ωB97M-V in C-PCM": 24.1}, "energy_without_thermal_terms_by_ωB97M-V_kJ_per_mol": -63.1, "note": "By ωB97M-V, with the thermal terms, it lies under a neighbouring minimum, and so is no barrier from that side.", "centre": "Si6", "centre's_charge": 1.89, "centre's_neighbours": [{"atoms": "Si6–O5", "group": "O(Ga), which leaves", "length_ang": 1.622, "bond_order": 0.77, "charge": -1.02, "hydrogen_bonds_accepted": 0}, {"atoms": "Si6–O7", "group": "OH", "length_ang": 1.678, "bond_order": 0.67, "charge": -0.89, "hydrogen_bonds_accepted": 1, "angle_from_the_leaving_atom": 120}, {"atoms": "Si6–O8", "group": "OH", "length_ang": 1.66, "bond_order": 0.73, "charge": -0.92, "hydrogen_bonds_accepted": 0, "angle_from_the_leaving_atom": 120}, {"atoms": "Si6–O9", "group": "OH", "length_ang": 1.703, "bond_order": 0.62, "charge": -0.91, "hydrogen_bonds_accepted": 1, "angle_from_the_leaving_atom": 96}, {"atoms": "Si6–F10", "group": "F", "length_ang": 2.134, "bond_order": 0.24, "charge": -0.67, "hydrogen_bonds_accepted": 1, "angle_from_the_leaving_atom": 85}]}, {"point": "intermediate 1", "what": "an adduct", "molecules": "GaSiH₇O₇F⁻ + HF + 3 H₂O", "free_energy_at_25_C_kJ_per_mol": {"ωB97M-V": 36.3, "PBE0-D3(BJ)": 33.4, "r²SCAN-D4": 20.1, "LC-ωPBE-D3(BJ)": 43.8, "ωB97M-V in C-PCM": 28.8}, "energy_without_thermal_terms_by_ωB97M-V_kJ_per_mol": -65.0, "centre": "Si6", "centre's_charge": 1.89, "centre's_neighbours": [{"atoms": "Si6–O5", "group": "O(Ga), which leaves", "length_ang": 1.638, "bond_order": 0.74, "charge": -1.02, "hydrogen_bonds_accepted": 0}, {"atoms": "Si6–O7", "group": "OH", "length_ang": 1.681, "bond_order": 0.7, "charge": -0.93, "hydrogen_bonds_accepted": 0, "angle_from_the_leaving_atom": 119}, {"atoms": "Si6–O8", "group": "OH", "length_ang": 1.701, "bond_order": 0.65, "charge": -0.89, "hydrogen_bonds_accepted": 1, "angle_from_the_leaving_atom": 122}, {"atoms": "Si6–O9", "group": "OH", "length_ang": 1.755, "bond_order": 0.55, "charge": -0.9, "hydrogen_bonds_accepted": 1, "angle_from_the_leaving_atom": 94}, {"atoms": "Si6–F10", "group": "F", "length_ang": 1.841, "bond_order": 0.4, "charge": -0.65, "hydrogen_bonds_accepted": 1, "angle_from_the_leaving_atom": 90}]}, {"point": "saddle 2", "what": "Between the two ends of its descents, H22 moves from F11 to O12 and H24 moves from O12 to O5.", "unstable_mode_per_cm": "705i", "that_mode_mostly_changes": ["O5–H24", "O12–H24", "O12–H22", "F11–H22"], "free_energy_at_25_C_kJ_per_mol": {"ωB97M-V": 39.1, "PBE0-D3(BJ)": 33.3, "r²SCAN-D4": 17.6, "LC-ωPBE-D3(BJ)": 41.3, "ωB97M-V in C-PCM": 31.7}, "energy_without_thermal_terms_by_ωB97M-V_kJ_per_mol": -46.1, "centre": "Si6", "centre's_charge": 1.9, "centre's_neighbours": [{"atoms": "Si6–O5", "group": "O(Ga), which leaves", "length_ang": 1.734, "bond_order": 0.55, "charge": -0.96, "hydrogen_bonds_accepted": 1}, {"atoms": "Si6–O7", "group": "OH", "length_ang": 1.682, "bond_order": 0.7, "charge": -0.93, "hydrogen_bonds_accepted": 0, "angle_from_the_leaving_atom": 90}, {"atoms": "Si6–O8", "group": "OH", "length_ang": 1.688, "bond_order": 0.67, "charge": -0.9, "hydrogen_bonds_accepted": 1, "angle_from_the_leaving_atom": 91}, {"atoms": "Si6–O9", "group": "OH", "length_ang": 1.696, "bond_order": 0.65, "charge": -0.88, "hydrogen_bonds_accepted": 1, "angle_from_the_leaving_atom": 92}, {"atoms": "Si6–F10", "group": "F", "length_ang": 1.771, "bond_order": 0.46, "charge": -0.67, "hydrogen_bonds_accepted": 0, "angle_from_the_leaving_atom": 179}], "other_changing_bonds": [{"atoms": "O5–H24", "length_ang": 1.286, "bond_order": 0.34}, {"atoms": "F11–H22", "length_ang": 1.14, "bond_order": 0.41}, {"atoms": "O12–H22", "length_ang": 1.209, "bond_order": 0.42}, {"atoms": "O12–H24", "length_ang": 1.142, "bond_order": 0.49}]}, {"point": "intermediate 2", "what": "an adduct", "molecules": "GaSiH₈O₇F + F⁻ + 3 H₂O", "free_energy_at_25_C_kJ_per_mol": {"ωB97M-V": 12.4, "PBE0-D3(BJ)": 12.6, "r²SCAN-D4": -1.2, "LC-ωPBE-D3(BJ)": 19.4, "ωB97M-V in C-PCM": 5.8}, "energy_without_thermal_terms_by_ωB97M-V_kJ_per_mol": -91.5, "centre": "Si6", "centre's_charge": 1.92, "centre's_neighbours": [{"atoms": "Si6–O5", "group": "OH(Ga), which leaves", "length_ang": 1.798, "bond_order": 0.46, "charge": -0.84, "hydrogen_bonds_accepted": 0}, {"atoms": "Si6–O7", "group": "OH", "length_ang": 1.671, "bond_order": 0.71, "charge": -0.92, "hydrogen_bonds_accepted": 0, "angle_from_the_leaving_atom": 90}, {"atoms": "Si6–O8", "group": "OH", "length_ang": 1.685, "bond_order": 0.66, "charge": -0.87, "hydrogen_bonds_accepted": 2, "angle_from_the_leaving_atom": 88}, {"atoms": "Si6–O9", "group": "OH", "length_ang": 1.68, "bond_order": 0.68, "charge": -0.89, "hydrogen_bonds_accepted": 1, "angle_from_the_leaving_atom": 88}, {"atoms": "Si6–F10", "group": "F", "length_ang": 1.729, "bond_order": 0.5, "charge": -0.65, "hydrogen_bonds_accepted": 0, "angle_from_the_leaving_atom": 179}]}, {"point": "saddle 3", "what": "Between the two ends of its descents, Si6–O5 breaks.", "unstable_mode_per_cm": "143i", "that_mode_mostly_changes": ["O5–Si6"], "free_energy_at_25_C_kJ_per_mol": {"ωB97M-V": 22.6, "PBE0-D3(BJ)": 22.9, "r²SCAN-D4": 8.7, "LC-ωPBE-D3(BJ)": 32.6, "ωB97M-V in C-PCM": 13.9}, "energy_without_thermal_terms_by_ωB97M-V_kJ_per_mol": -76.5, "centre": "Si6", "centre's_charge": 1.93, "centre's_neighbours": [{"atoms": "Si6–O5", "group": "OH(Ga), which leaves", "length_ang": 2.213, "bond_order": 0.24, "charge": -0.87, "hydrogen_bonds_accepted": 0}, {"atoms": "Si6–O7", "group": "OH", "length_ang": 1.647, "bond_order": 0.73, "charge": -0.92, "hydrogen_bonds_accepted": 1, "angle_from_the_leaving_atom": 87}, {"atoms": "Si6–O8", "group": "OH", "length_ang": 1.639, "bond_order": 0.76, "charge": -0.94, "hydrogen_bonds_accepted": 0, "angle_from_the_leaving_atom": 86}, {"atoms": "Si6–O9", "group": "OH", "length_ang": 1.655, "bond_order": 0.73, "charge": -0.92, "hydrogen_bonds_accepted": 0, "angle_from_the_leaving_atom": 82}, {"atoms": "Si6–F10", "group": "F", "length_ang": 1.661, "bond_order": 0.54, "charge": -0.64, "hydrogen_bonds_accepted": 0, "angle_from_the_leaving_atom": 175}]}, {"point": "the products' complex", "molecules": "GaH₅O₄ + SiH₃O₃F + F⁻ + 3 H₂O", "free_energy_at_25_C_kJ_per_mol": {"ωB97M-V": -3.8, "PBE0-D3(BJ)": -15.9, "r²SCAN-D4": -25.7, "LC-ωPBE-D3(BJ)": 2.1, "ωB97M-V in C-PCM": -15.5}, "energy_without_thermal_terms_by_ωB97M-V_kJ_per_mol": -97.3, "centre": "Si6", "centre's_charge": 1.98, "centre's_neighbours": [{"atoms": "Si6–O5", "group": "OH(Ga), which leaves", "length_ang": 3.651, "bond_order": 0, "charge": -0.89, "hydrogen_bonds_accepted": 1}, {"atoms": "Si6–O7", "group": "OH", "length_ang": 1.628, "bond_order": 0.76, "charge": -0.93, "hydrogen_bonds_accepted": 1}, {"atoms": "Si6–O8", "group": "OH", "length_ang": 1.623, "bond_order": 0.78, "charge": -0.94, "hydrogen_bonds_accepted": 0}, {"atoms": "Si6–O9", "group": "OH", "length_ang": 1.615, "bond_order": 0.8, "charge": -0.96, "hydrogen_bonds_accepted": 0}, {"atoms": "Si6–F10", "group": "F", "length_ang": 1.615, "bond_order": 0.61, "charge": -0.6, "hydrogen_bonds_accepted": 0}]}], "barrier": {"at_25_C_kJ_per_mol": {"ωB97M-V": 44.4, "PBE0-D3(BJ)": 41.4, "r²SCAN-D4": 46.1, "LC-ωPBE-D3(BJ)": 43.8, "ωB97M-V in C-PCM": 41.7}, "range_over_the_methods_kJ_per_mol": 4.7, "that_range_as_percent_of_ωB97M-V's_barrier": 11, "by_ωB97M-V_it_runs": "from the reactants' complex to saddle 2", "its_parts_by_ωB97M-V_kJ_per_mol": {"energy_in_a_vacuum": 51.6, "the_continuum": 13.9, "zero_point_energy": -19.5, "thermal_enthalpy": 0.5, "minus_T_times_entropy": -2.1}, "the_same_rise_by_the_structures'_B3LYP-D4_kJ_per_mol": 57.7}, "rates": [{"celsius": 25, "barrier_by_ωB97M-V_kJ_per_mol": 44.4, "log10_of_the_rate_per_second_with_1_mol_per_L_of_etchant": {"ωB97M-V": 5.0, "PBE0-D3(BJ)": 5.5, "r²SCAN-D4": 4.7, "LC-ωPBE-D3(BJ)": 5.1, "ωB97M-V in C-PCM": 5.5}}, {"celsius": 80, "barrier_by_ωB97M-V_kJ_per_mol": 54.4, "log10_of_the_rate_per_second_with_1_mol_per_L_of_etchant": {"ωB97M-V": 4.8, "PBE0-D3(BJ)": 5.6, "r²SCAN-D4": 6.0, "LC-ωPBE-D3(BJ)": 4.1, "ωB97M-V in C-PCM": 5.9}}], "another_path": {"mechanism": "associative: the centre takes a new group, and the bond breaks afterwards", "points": ["the reactants' complex", {"point": "saddle 4", "what": "Between the two ends of its descents, Si6–F10 forms and H22 moves from F11 to O5.", "unstable_mode_per_cm": "182i", "that_mode_mostly_changes": ["Si6–F10"], "free_energy_at_25_C_kJ_per_mol": {"ωB97M-V": 40.5, "PBE0-D3(BJ)": 48.0, "r²SCAN-D4": 28.6, "LC-ωPBE-D3(BJ)": 52.0, "ωB97M-V in C-PCM": 31.5}, "energy_without_thermal_terms_by_ωB97M-V_kJ_per_mol": -50.1, "centre": "Si6", "centre's_charge": 1.9, "centre's_neighbours": [{"atoms": "Si6–O5", "group": "O(Ga), which leaves", "length_ang": 1.647, "bond_order": 0.69, "charge": -0.96, "hydrogen_bonds_accepted": 1}, {"atoms": "Si6–O7", "group": "OH", "length_ang": 1.699, "bond_order": 0.62, "charge": -0.9, "hydrogen_bonds_accepted": 1, "angle_from_the_leaving_atom": 102}, {"atoms": "Si6–O8", "group": "OH", "length_ang": 1.651, "bond_order": 0.73, "charge": -0.91, "hydrogen_bonds_accepted": 0, "angle_from_the_leaving_atom": 117}, {"atoms": "Si6–O9", "group": "OH", "length_ang": 1.655, "bond_order": 0.74, "charge": -0.92, "hydrogen_bonds_accepted": 0, "angle_from_the_leaving_atom": 114}, {"atoms": "Si6–F10", "group": "F", "length_ang": 2.187, "bond_order": 0.22, "charge": -0.68, "hydrogen_bonds_accepted": 1, "angle_from_the_leaving_atom": 85}], "other_changing_bonds": [{"atoms": "O5–H22", "length_ang": 1.335, "bond_order": 0.3}, {"atoms": "F11–H22", "length_ang": 1.049, "bond_order": 0.51}]}, "intermediate 2", "saddle 3", "the products' complex"], "barrier_at_25_C_kJ_per_mol": {"ωB97M-V": 45.8, "PBE0-D3(BJ)": 55.7, "r²SCAN-D4": 54.6, "LC-ωPBE-D3(BJ)": 52.0, "ωB97M-V in C-PCM": 41.5}}, "a_third_path": {"mechanism": "associative: the centre takes a new group, and the bond breaks afterwards", "points": ["the reactants' complex", {"point": "saddle 5", "what": "Between the two ends of its descents, Si6–F10 forms and H22 moves from F11 to O7.", "unstable_mode_per_cm": "185i", "that_mode_mostly_changes": ["Si6–F10"], "free_energy_at_25_C_kJ_per_mol": {"ωB97M-V": 42.6, "PBE0-D3(BJ)": 49.1, "r²SCAN-D4": 28.8, "LC-ωPBE-D3(BJ)": 54.8, "ωB97M-V in C-PCM": 27.0}, "energy_without_thermal_terms_by_ωB97M-V_kJ_per_mol": -49.7, "centre": "Si6", "centre's_charge": 1.9, "centre's_neighbours": [{"atoms": "Si6–O5", "group": "O(Ga), which leaves", "length_ang": 1.607, "bond_order": 0.81, "charge": -1.03, "hydrogen_bonds_accepted": 0}, {"atoms": "Si6–O7", "group": "OH", "length_ang": 1.74, "bond_order": 0.54, "charge": -0.82, "hydrogen_bonds_accepted": 1, "angle_from_the_leaving_atom": 98}, {"atoms": "Si6–O8", "group": "OH", "length_ang": 1.645, "bond_order": 0.74, "charge": -0.94, "hydrogen_bonds_accepted": 0, "angle_from_the_leaving_atom": 119}, {"atoms": "Si6–O9", "group": "OH", "length_ang": 1.657, "bond_order": 0.73, "charge": -0.92, "hydrogen_bonds_accepted": 0, "angle_from_the_leaving_atom": 119}, {"atoms": "Si6–F10", "group": "F", "length_ang": 2.226, "bond_order": 0.21, "charge": -0.69, "hydrogen_bonds_accepted": 1, "angle_from_the_leaving_atom": 87}], "other_changing_bonds": [{"atoms": "O7–H22", "length_ang": 1.331, "bond_order": 0.31}, {"atoms": "F11–H22", "length_ang": 1.05, "bond_order": 0.5}]}, {"point": "intermediate 3", "what": "an adduct", "molecules": "GaSiH₈O₇F + F⁻ + 3 H₂O", "free_energy_at_25_C_kJ_per_mol": {"ωB97M-V": 24.0, "PBE0-D3(BJ)": 22.7, "r²SCAN-D4": 8.0, "LC-ωPBE-D3(BJ)": 31.7, "ωB97M-V in C-PCM": 16.4}, "energy_without_thermal_terms_by_ωB97M-V_kJ_per_mol": -77.4, "centre": "Si6", "centre's_charge": 1.91, "centre's_neighbours": [{"atoms": "Si6–O5", "group": "O(Ga), which leaves", "length_ang": 1.623, "bond_order": 0.77, "charge": -1.03, "hydrogen_bonds_accepted": 0}, {"atoms": "Si6–O7", "group": "OH₂", "length_ang": 1.923, "bond_order": 0.37, "charge": -0.72, "hydrogen_bonds_accepted": 0, "angle_from_the_leaving_atom": 88}, {"atoms": "Si6–O8", "group": "OH", "length_ang": 1.684, "bond_order": 0.67, "charge": -0.89, "hydrogen_bonds_accepted": 1, "angle_from_the_leaving_atom": 119}, {"atoms": "Si6–O9", "group": "OH", "length_ang": 1.666, "bond_order": 0.72, "charge": -0.92, "hydrogen_bonds_accepted": 0, "angle_from_the_leaving_atom": 121}, {"atoms": "Si6–F10", "group": "F", "length_ang": 1.729, "bond_order": 0.49, "charge": -0.63, "hydrogen_bonds_accepted": 1, "angle_from_the_leaving_atom": 96}]}, {"point": "saddle 6", "what": "Between the two ends of its descents, H21 moves from O9 to F11 and H24 moves from O12 to O5.", "unstable_mode_per_cm": "558i", "that_mode_mostly_changes": ["O12–H24", "O5–H24"], "free_energy_at_25_C_kJ_per_mol": {"ωB97M-V": 44.5, "PBE0-D3(BJ)": 38.9, "r²SCAN-D4": 23.8, "LC-ωPBE-D3(BJ)": 45.9, "ωB97M-V in C-PCM": 39.6}, "energy_without_thermal_terms_by_ωB97M-V_kJ_per_mol": -36.1, "centre": "Si6", "centre's_charge": 1.92, "centre's_neighbours": [{"atoms": "Si6–O5", "group": "OH(Ga), which leaves", "length_ang": 1.678, "bond_order": 0.63, "charge": -0.91, "hydrogen_bonds_accepted": 0}, {"atoms": "Si6–O7", "group": "OH", "length_ang": 1.661, "bond_order": 0.73, "charge": -0.91, "hydrogen_bonds_accepted": 0, "angle_from_the_leaving_atom": 116}, {"atoms": "Si6–O8", "group": "OH", "length_ang": 1.663, "bond_order": 0.73, "charge": -0.91, "hydrogen_bonds_accepted": 0, "angle_from_the_leaving_atom": 117}, {"atoms": "Si6–O9", "group": "OH₂", "length_ang": 1.858, "bond_order": 0.43, "charge": -0.75, "hydrogen_bonds_accepted": 0, "angle_from_the_leaving_atom": 92}, {"atoms": "Si6–F10", "group": "F", "length_ang": 1.726, "bond_order": 0.48, "charge": -0.61, "hydrogen_bonds_accepted": 1, "angle_from_the_leaving_atom": 93}], "other_changing_bonds": [{"atoms": "O5–H24", "length_ang": 1.178, "bond_order": 0.44}, {"atoms": "O9–H21", "length_ang": 1.107, "bond_order": 0.53}, {"atoms": "F11–H21", "length_ang": 1.266, "bond_order": 0.3}, {"atoms": "O12–H24", "length_ang": 1.243, "bond_order": 0.39}]}, "intermediate 2", "saddle 3", "the products' complex"], "barrier_at_25_C_kJ_per_mol": {"ωB97M-V": 49.8, "PBE0-D3(BJ)": 56.8, "r²SCAN-D4": 54.8, "LC-ωPBE-D3(BJ)": 54.8, "ωB97M-V in C-PCM": 49.5}}, "net_reaction": {"about": "That bond's reaction with the neutral reagent, between separate molecules in the continuum with no explicit water, each at 1 mol/L but for water, which is pure. Against eight measured equilibria, ωB97M-V's net reactions are 28 kJ/mol (109%) too favourable for the four in which HF replaces a borate's OH, and 6 (47%) off on average for the rest. Against the NBS tables (Wagman et al., J. Phys. Chem. Ref. Data 11, Suppl. 2, 1982), ωB97M-V in SMD hydrates a lone HF 14 kJ/mol (43%) too weakly, and a water 4 kJ/mol (16%) too strongly, which by itself makes the side with HF too high.", "smiles": "F + O[Si](O)(O)[O][Ga]([OH])([OH])<-[OH2] >> O[Si](O)(O)F + [OH][Ga]([OH])([OH])<-[OH2]", "free_energy_at_25_C_kJ_per_mol": {"ωB97M-V": -23.9, "PBE0-D3(BJ)": -20.4, "r²SCAN-D4": -24.4, "LC-ωPBE-D3(BJ)": -20.9, "CCSD(T)": -24.7, "ωB97M-V in C-PCM": -15.3}, "energy_without_thermal_terms_by_ωB97M-V_kJ_per_mol": -3.7}, "other_saddles_or_held_points": {"about": "These are the structures' own B3LYP-D4 energies, with no thermal terms, above the reactants' complex. None is on the paths above.", "list": [{"between": ["intermediate 3", "intermediate 1"], "is_a_saddle": true, "energy_kJ_per_mol": 75.6, "changing_bonds_ang": ["O–H 1.24", "O–H 1.18"]}, {"between": ["intermediate 2", "an adduct"], "is_a_saddle": true, "energy_kJ_per_mol": 77.7, "changing_bonds_ang": ["O–H 1.28", "O–H 1.16"]}, {"between": ["intermediate 3", "an adduct"], "is_a_saddle": true, "energy_kJ_per_mol": 84.5, "changing_bonds_ang": ["O–H 1.26", "F–H 1.40", "O–H 1.05", "O–H 1.16"]}]}, "starts_in_the_search": 9340, "series": ["Si(OH)₃ bound to a metal through O, in which what changes is the group that leaves", "Si(OH)₃–OGa(OH)₂(H₂O) with each etchant"], "structures_ang": {"the separate cluster": ["O 2.175 2.097 0.348", "Si 1.292 0.785 0.771", "O 1.664 0.654 2.360", "O 1.770 -0.565 -0.073", "O -0.274 0.920 0.463", "Ga -1.566 0.011 -0.479", "O -2.852 -0.854 0.489", "O -2.176 1.030 -1.864", "O -0.407 -1.412 -1.295", "H 2.099 2.431 -0.558", "H 1.258 -0.062 2.871", "H 2.695 -0.855 -0.067", "H -2.488 -1.242 1.300", "H -3.017 0.698 -2.213", "H 0.519 -1.312 -0.933", "H -0.692 -2.325 -1.120"], "the reactants' complex": ["O 0.148 0.975 3.311", "Ga 0.123 0.381 1.571", "O 2.177 0.529 1.522", "O 0.070 1.747 0.171", "O 0.208 -1.376 1.026", "Si 0.299 -2.186 -0.358", "O -0.445 -3.636 -0.105", "O -0.424 -1.355 -1.588", "O 1.838 -2.489 -0.831", "F -2.659 -0.320 -0.822", "F 3.219 -0.309 -0.586", "O -2.261 2.235 -0.962", "O 1.323 0.874 -1.943", "O -1.955 0.255 1.521", "H -0.744 1.022 3.682", "H 2.637 0.200 0.666", "H -0.836 1.982 -0.203", "H 0.618 1.482 -0.643", "H -0.500 -4.251 -0.851", "H -1.315 -0.954 -1.357", "H 2.451 -1.702 -0.770", "H 2.513 1.422 1.695", "H -2.118 2.550 -1.868", "H -2.499 1.270 -1.044", "H 2.128 0.465 -1.526", "H 0.706 0.118 -2.054", "H -2.409 1.082 1.750", "H -2.295 -0.011 0.598"], "saddle 1": ["O -0.729 0.081 3.119", "Ga 0.263 0.425 1.621", "O 1.897 1.224 2.079", "O -0.657 1.820 0.604", "O 0.741 -0.901 0.478", "Si -0.148 -1.754 -0.578", "O -1.120 -0.947 -1.682", "O -0.576 -3.320 -0.228", "O 1.131 -2.081 -1.653", "F -1.788 -1.325 0.718", "F 3.600 1.165 0.427", "O -3.123 0.899 0.576", "O 2.507 0.364 -1.984", "O 0.039 1.602 -1.908", "H -1.440 -0.523 2.850", "H 1.819 2.100 2.487", "H -1.645 1.617 0.588", "H -0.356 1.826 -0.368", "H -2.001 -0.750 -1.332", "H -1.337 -3.351 0.372", "H 0.891 -2.548 -2.465", "H 2.842 1.211 1.169", "H -2.737 -0.015 0.679", "H -3.619 1.070 1.391", "H 2.919 0.581 -1.122", "H 2.105 -0.527 -1.865", "H 0.981 1.298 -1.955", "H -0.458 0.760 -2.019"], "intermediate 1": ["O -1.047 1.270 2.470", "Ga 0.351 0.651 1.472", "O 1.966 0.820 2.412", "O 0.582 1.865 -0.048", "O 0.283 -1.024 0.788", "Si -0.243 -1.773 -0.570", "O -0.167 -3.450 -0.655", "O -0.672 -0.895 -1.963", "O -1.917 -1.814 -0.045", "F 1.469 -1.751 -1.247", "F 3.959 0.803 1.118", "O -3.081 0.475 0.681", "O 2.590 0.691 -1.268", "O -1.637 1.601 -1.404", "H -1.877 1.059 1.995", "H 1.973 1.570 3.027", "H -0.262 1.865 -0.613", "H 1.334 1.502 -0.621", "H 0.684 -3.766 -0.989", "H 0.077 -0.760 -2.561", "H -2.504 -2.258 -0.673", "H 3.078 0.822 1.711", "H -2.703 -0.417 0.426", "H -4.038 0.352 0.761", "H 3.205 0.709 -0.504", "H 2.241 -0.232 -1.284", "H -2.277 1.380 -0.688", "H -1.366 0.706 -1.730"], "saddle 2": ["O -2.770 0.525 1.721", "Ga -1.371 1.086 0.666", "O -1.136 2.905 0.705", "O -1.922 0.658 -1.168", "O 0.181 0.098 0.876", "Si 1.770 0.744 1.135", "O 2.327 -0.778 1.584", "O 1.171 1.853 2.258", "O 1.892 1.241 -0.482", "F 3.395 1.390 1.408", "F 0.729 -2.190 -2.212", "O -0.149 -2.126 -0.036", "O -2.772 -1.839 -0.876", "O 0.288 0.456 -2.507", "H -2.905 -0.432 1.644", "H -0.342 3.068 1.241", "H -2.334 -0.257 -1.172", "H -1.093 0.590 -1.761", "H 3.272 -0.784 1.790", "H 1.854 2.443 2.606", "H 2.738 1.656 -0.698", "H 0.332 -2.189 -1.144", "H 0.244 -2.801 0.538", "H 0.047 -1.095 0.415", "H -2.909 -2.366 -1.678", "H -1.894 -2.121 -0.527", "H 0.904 0.780 -1.799", "H 0.454 -0.515 -2.527"], "intermediate 2": ["O -1.361 1.923 -2.500", "Ga -0.130 1.599 -1.190", "O 1.491 2.436 -1.281", "O -1.079 2.125 0.409", "O 0.120 -0.261 -0.881", "Si 1.526 -1.251 -0.353", "O 1.831 -1.648 -1.947", "O 2.195 0.146 0.310", "O 0.464 -2.176 0.563", "F 2.873 -2.188 0.191", "F -2.900 0.543 0.860", "O -2.326 -1.234 -0.947", "O 0.583 1.336 2.304", "O -1.157 -0.809 2.409", "H -1.020 1.709 -3.381", "H 2.104 1.890 -0.756", "H -0.462 1.969 1.191", "H -1.893 1.496 0.591", "H 2.590 -2.240 -2.055", "H 3.084 0.014 0.669", "H 0.889 -2.920 1.014", "H -2.654 -0.562 -0.285", "H -2.748 -0.997 -1.786", "H -0.763 -0.738 -0.950", "H 1.241 0.971 1.672", "H 0.000 0.560 2.499", "H -1.854 -0.357 1.875", "H -0.645 -1.335 1.755"], "saddle 3": ["O -1.160 1.952 -2.515", "Ga -0.061 1.476 -1.133", "O 1.625 2.215 -0.936", "O -0.907 1.935 0.551", "O 0.215 -0.357 -1.061", "Si 1.965 -1.467 -0.286", "O 2.529 -0.012 0.241", "O 0.901 -2.260 0.674", "O 2.107 -1.875 -1.884", "F 3.287 -2.363 0.172", "F -2.803 0.399 0.904", "O -2.337 -1.384 -0.975", "O 0.791 0.956 2.354", "O -1.066 -1.078 2.168", "H -1.319 2.908 -2.537", "H 2.030 2.451 -1.784", "H -0.269 1.689 1.290", "H -1.743 1.339 0.706", "H 2.293 0.824 -0.244", "H 0.124 -1.794 1.059", "H 1.414 -1.463 -2.422", "H -2.614 -0.702 -0.307", "H -2.784 -1.131 -1.796", "H -0.640 -0.849 -1.055", "H 1.494 0.632 1.752", "H 0.203 0.175 2.475", "H -1.811 -0.564 1.753", "H -1.464 -1.654 2.836"], "the products' complex": ["O -0.924 2.910 -2.363", "Ga -0.062 1.557 -1.468", "O 1.768 1.747 -1.187", "O -0.903 1.643 0.273", "O -0.205 -0.155 -2.145", "Si 2.176 -1.609 0.212", "O 2.474 -0.045 0.552", "O 1.365 -2.320 1.424", "O 1.551 -1.820 -1.263", "F 3.580 -2.407 0.199", "F -2.544 -0.138 0.759", "O -2.682 -1.260 -1.582", "O 0.684 1.138 2.330", "O -0.856 -1.185 2.416", "H -0.703 2.908 -3.306", "H 2.021 2.644 -0.921", "H -0.259 1.543 1.043", "H -1.625 0.923 0.444", "H 2.281 0.663 -0.149", "H 0.518 -1.923 1.761", "H 0.847 -1.171 -1.613", "H -2.708 -0.848 -0.676", "H -3.411 -0.847 -2.070", "H -1.104 -0.540 -2.023", "H 1.439 0.750 1.834", "H 0.158 0.349 2.593", "H -1.565 -0.851 1.794", "H -1.312 -1.657 3.129"], "saddle 4": ["O -2.928 0.537 -0.190", "Ga -1.403 -0.512 -0.249", "O -1.353 -2.359 -0.104", "O -1.212 -0.255 1.799", "O 0.228 0.415 -0.576", "Si 1.744 -0.124 -0.929", "O 2.583 0.173 0.518", "O 1.992 -1.756 -0.874", "O 2.615 0.889 -1.905", "F 0.899 -0.683 -2.866", "F 0.052 2.729 -0.031", "O -1.529 -0.722 -2.350", "O -1.248 2.392 2.337", "O 1.243 -0.979 2.599", "H -0.818 2.661 1.495", "H -1.300 -2.629 0.824", "H -0.320 -0.563 2.127", "H -1.272 0.707 2.049", "H 2.707 1.105 0.746", "H 1.620 -2.197 -1.652", "H 2.292 0.860 -2.819", "H 0.130 1.713 -0.279", "H -1.929 -1.560 -2.629", "H -0.558 -0.738 -2.665", "H -2.145 2.756 2.289", "H -3.280 0.665 -1.082", "H 1.794 -0.590 1.872", "H 1.393 -1.935 2.545"], "saddle 5": ["O -0.351 2.844 -0.582", "Ga 0.211 1.069 -0.495", "O -0.770 0.571 -2.277", "O 1.208 1.558 1.318", "O -0.858 -0.155 0.387", "Si -0.947 -1.757 0.475", "O -0.678 -1.906 2.188", "O 0.339 -2.653 -0.025", "O -2.433 -2.491 0.498", "F -1.463 -1.714 -1.690", "F 0.942 -0.435 3.125", "O 1.828 0.543 -1.266", "O 1.718 -1.931 -2.290", "O -0.131 3.882 1.849", "H -1.024 2.971 -1.266", "H -1.080 -0.400 -2.129", "H 1.122 0.839 1.987", "H 0.798 2.364 1.721", "H -0.637 -2.802 2.555", "H 0.686 -2.482 -0.932", "H -2.782 -2.554 -0.405", "H 0.234 -1.104 2.732", "H -0.189 0.569 -3.053", "H 2.561 0.642 -0.641", "H 1.226 -1.861 -3.122", "H 1.789 -0.993 -1.953", "H -0.382 3.637 0.917", "H -0.935 3.750 2.374"], "intermediate 3": ["O -0.579 2.061 -2.234", "Ga 0.091 0.418 -1.715", "O 0.568 -0.733 -3.068", "O 1.732 0.976 -0.824", "O -0.916 -0.362 -0.397", "Si -1.011 -1.902 0.106", "O -0.977 -1.236 1.910", "O 0.407 -2.729 0.478", "O -2.470 -2.577 0.545", "F -1.066 -2.612 -1.469", "F 0.760 0.366 2.555", "O -1.359 3.356 0.002", "O 1.037 2.549 1.116", "O 2.443 -0.857 0.915", "H -1.273 1.972 -2.905", "H 0.149 -1.590 -2.885", "H 2.094 0.219 -0.255", "H 1.509 1.687 -0.125", "H -1.015 -1.907 2.609", "H 0.690 -3.327 -0.231", "H -2.863 -3.123 -0.152", "H -0.238 -0.548 2.177", "H -1.383 4.308 -0.174", "H -1.135 2.932 -0.870", "H 0.861 1.784 1.725", "H 0.152 2.879 0.826", "H 1.935 -0.384 1.624", "H 1.857 -1.622 0.717"], "saddle 6": ["O -1.543 0.593 -2.109", "Ga 0.126 1.067 -1.435", "O 0.253 2.818 -0.841", "O 1.545 0.828 -2.580", "O 0.251 -0.069 0.097", "Si 1.385 -1.242 0.491", "O 1.699 -1.445 2.109", "O 1.929 -2.198 -0.756", "O 0.068 -2.527 0.743", "F 2.712 -0.153 0.308", "F -1.602 -2.207 2.397", "O -1.657 0.211 1.562", "O -3.486 0.708 -0.294", "O 2.500 2.618 0.754", "H -1.747 1.074 -2.925", "H -0.530 3.079 -0.333", "H 1.550 -0.058 -2.970", "H 2.643 1.658 0.659", "H 2.403 -0.873 2.446", "H 2.699 -1.838 -1.219", "H -0.705 -2.402 1.525", "H -1.775 -0.699 1.970", "H -2.431 0.363 0.942", "H -0.675 0.070 0.811", "H -4.104 -0.020 -0.459", "H -2.816 0.663 -1.036", "H -0.380 -2.798 -0.074", "H 1.686 2.778 0.219"]}, "run_times": ["search by a learned potential (OrbMol-v2) plus a model of solvation (28 atoms): 710 s on 32 vCPUs (Intel Xeon).", "convergence of saddles, with the descents to their ends, by B3LYP-D4 in C-PCM water, in PySCF, 13 runs (28 atoms): 362 to 871 s each on 16 vCPUs (AMD EPYC, Intel Xeon).", "relaxation of the lowest candidates by B3LYP-D4 in C-PCM water, in PySCF, 8 runs (28 atoms): 147 to 780 s each on 16 vCPUs (AMD EPYC, Intel Xeon).", "search by a learned potential (OrbMol-v2) plus a model of solvation, 5 runs (12 to 28 atoms): 138 to 1,884 s each on 16 vCPUs (AMD EPYC, Intel Xeon).", "vibrations by B3LYP-D4 in C-PCM water, in PySCF, 12 runs (28 atoms): 671 to 925 s each on 32 vCPUs (AMD EPYC, Intel Xeon).", "def2-TZVPD single points in PySCF, in four functionals in SMD water, and in ωB97M-V also in C-PCM and a vacuum, 20 runs (28 atoms): 679 to 934 s each on 8 vCPUs (AMD EPYC, Intel Xeon).", "relaxation of the lowest candidates by B3LYP-D4 in C-PCM water, in PySCF (16 atoms): 218 s on 8 vCPUs (AMD EPYC).", "vibrations by B3LYP-D4 in C-PCM water, in PySCF (16 atoms): 233 s on 16 vCPUs (AMD EPYC).", "relaxation of the lowest candidates by B3LYP-D4 in C-PCM water, in PySCF, 7 runs (2 to 12 atoms): 12 to 134 s each on 4 vCPUs (AMD EPYC, Intel Xeon).", "vibrations by B3LYP-D4 in C-PCM water, in PySCF, 6 runs (2 to 12 atoms): 7 to 189 s each on 4 vCPUs (AMD EPYC, Intel Xeon).", "def2-TZVPD single points in PySCF, in four functionals in SMD water, and in ωB97M-V also in C-PCM and a vacuum, 6 runs (2 to 16 atoms): 11 to 348 s each on 4 vCPUs (AMD EPYC, Intel Xeon).", "search by a learned potential (OrbMol-v2) plus a model of solvation, 3 runs (2 to 10 atoms): 11 to 220 s each on 4 vCPUs (AMD EPYC)."]}